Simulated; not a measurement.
{"material": "amorphous SiO₂/largely crystalline HfO₂ with an oxide layer of 75% Ti and 25% Y", "family": "dipole layers between amorphous silica and largely crystalline hafnia", "design": {"dopant": "Ti", "codopant": "Y", "share": 25}, "added_cations_1e14_per_cm2": {"Ti": 5.44, "Y": 1.81}, "method": "Learned potentials made this structure. NEP89 quenched the two films, and PET-MAD relaxed them, and then, with every mass set to 25 u, melted the middle of the stack at 5000 K, held it at 3200 K for 4.5 ps, cooled it to 1400 K in 9 ps and then to 100 K, and relaxed it. r²SCAN at 500 eV (PAW, Γ point, dipole correction) then relaxed it for up to 12 steps, towards 0.12 eV/Å. Atoms tagged 0 stayed where the potentials put them, and those tagged 2 moved as one body. The undoped stacks' and crystalline oxides' values were calculated beforehand in the DFT code, with the same PAW files. A threshold shift is the vacuum step of a blank, which is the same stack with a layer of HfO₂, less this stack's.", "check_against_measurements": "This method missed its check: for six elements, differences between mean shifts were 0.32 V off, where 0.25 was allowed and predicting no change gives 0.44. That supports a large change's direction, and not its size. The other quantities are unchecked. Measured with Ti alone, in other stacks: about +0.25 V for 1 nm of its oxide (Maeng et al., Applied Physics Letters 96, 082905, 2010). Measured with Y alone, in other stacks: −0.14 V for 0.1 nm of its oxide, and −0.22 V for 0.7 nm (Zheng et al., IEEE Transactions on Electron Devices, 2022).", "limits": "There is no silicon channel, gate metal or fixed charge, and the layer was put at the interface by hand. The potentials have no explicit long-range electrostatics. PET-MAD's energies favour large dipoles more than r²SCAN's do, so it probably exaggerates differences between layers. The slab's free faces can set its gap. The melt's height is fixed by an assumed volume for each oxide, which the added thickness mostly repeats.", "note": "This is one small glass. Its step scatters from glass to glass by 0.6 to 1.2 V, depending on the layer, so only the mean of many is a prediction. A state's shares are as the DFT code divides it among the atoms, and another division would give other shares.", "zero_of_the_shifts": "The blank only adds HfO₂ to HfO₂, which should shift nothing, yet its vacuum step lies 0.26 ± 0.05 V from that of the stack with no layer, for an unknown cause. So the zero of these shifts is unsure by about that much, and those from the blank were mostly more negative than the measured ones. This layer's mean shift is negative from the blank and positive from the stack with no layer, so the calculation doesn't show which way it moves a threshold.", "threshold_shift_of_all_cells_V": {"mean": -0.105, "standard_error": 0.063, "cells": 127, "mean_from_the_stack_with_no_layer": 0.158}, "r2SCAN": {"vacuum_step_hafnia_less_silica_eV": -2.457, "slab_gap_eV": 2.63, "highest_filled_state_shares": {"O": 0.95, "Si": 0.02, "Hf": 0.0, "Y": 0.02, "Ti": 0.01}, "lowest_empty_state_shares": {"O": 0.21, "Si": 0.0, "Hf": 0.05, "Y": 0.0, "Ti": 0.74}, "threshold_shift_V": 0.458, "largest_force_left_eV_per_angstrom": 0.104, "dopants": {"Ti": {"effective_coordination_number": 4.36, "oxygen_bond_angstrom": 1.864, "share_of_its_oxygens_on_Si": 0.23, "share_of_its_oxygens_on_Hf": 0.5}, "Y": {"effective_coordination_number": 5.0, "oxygen_bond_angstrom": 2.246, "share_of_its_oxygens_on_Si": 0.4, "share_of_its_oxygens_on_Hf": 0.4}}, "Si_O_Si_bridges": 43, "oxygens_on_one_Si": 10, "O_O_bonds": 0}, "HSE06_on_that_structure": {"vacuum_step_hafnia_less_silica_eV": -2.633, "slab_gap_eV": 3.91}, "structure_from_the_learned_potentials": {"cell_angstrom": [10.5, 10.5, 29.0], "elements": "O O O O Si O O Si O O O Si O O Si O O Si O O O O O O O O O O Si O Si O Si O O Si O Si O O O O Si O Si O O Si O O Si Si Si O O Si O O O O O Si Si O Si Si O Si Si Si O O O O O O O O O O O Hf Hf O Hf Hf O O O O O O O O O O O O O Hf O Hf O Hf O O O Hf O O O O Hf O O O O O Hf O Hf O Hf Hf Hf Hf Hf Hf Hf Hf O O O Hf Hf O O Hf O O O Hf O Hf O Y O O O O Ti O Ti Ti O Ti O O O O Ti Ti O O Y O O", "tags": "10111101010011110011001101001001100010001001010101010111000000010100100111211111222121211122212122222212121112221111221211211111212212222222111211111111111111111111111", "positions_angstrom": [[0.73, 1.91, 9.87], [8.316, 8.392, 5.46], [4.136, 1.951, 9.706], [5.453, 5.061, 15.063], [2.83, 8.498, 13.287], [0.093, 8.129, 11.202], [6.318, 6.711, 5.281], [4.473, 3.478, 10.356], [1.421, 1.264, 5.535], [6.306, 0.672, 10.317], [6.534, 1.057, 5.96], [5.37, 5.598, 5.973], [4.174, 9.716, 10.328], [3.454, 3.709, 11.57], [6.908, 1.909, 11.188], [0.054, 2.766, 12.242], [9.181, 1.003, 5.601], [1.27, 0.757, 8.832], [6.08, 3.265, 10.762], [8.223, 5.243, 14.358], [0.269, 9.429, 5.736], [5.67, 9.144, 5.768], [6.654, 1.662, 12.786], [3.678, 7.339, 9.41], [2.613, 5.385, 7.576], [8.234, 7.259, 12.048], [7.86, 4.992, 8.137], [8.038, 2.604, 7.318], [6.814, 7.873, 12.506], [3.978, 0.631, 5.736], [2.709, 4.539, 6.192], [9.238, 6.33, 9.853], [4.274, 8.134, 10.722], [3.137, 3.019, 6.489], [5.168, 0.045, 8.033], [8.206, 8.943, 8.36], [1.309, 9.992, 9.88], [0.126, 0.5, 6.119], [1.202, 4.577, 5.6], [2.591, 0.856, 7.905], [4.322, 4.754, 9.326], [9.595, 8.329, 7.782], [6.825, 8.054, 6.043], [5.772, 7.756, 11.241], [2.78, 1.459, 6.404], [1.885, 9.612, 12.574], [8.992, 4.563, 5.798], [9.119, 7.621, 10.759], [10.44, 6.802, 5.807], [8.76, 0.746, 14.536], [10.389, 5.257, 6.28], [0.75, 9.597, 11.377], [3.793, 6.082, 8.417], [10.207, 0.069, 12.143], [9.557, 3.833, 10.024], [6.803, 5.903, 14.915], [3.939, 5.173, 5.304], [8.042, 10.459, 7.795], [7.034, 8.044, 7.672], [0.086, 0.824, 7.731], [4.993, 6.322, 7.374], [9.786, 8.22, 6.166], [7.77, 4.099, 6.788], [8.324, 8.813, 9.95], [9.235, 4.966, 9.007], [4.889, 0.498, 9.578], [6.305, 4.276, 6.129], [5.329, 0.082, 6.41], [9.969, 2.479, 10.787], [7.97, 1.132, 6.683], [10.423, 5.112, 7.915], [3.352, 7.663, 11.992], [4.69, 3.523, 20.083], [2.071, 6.386, 16.96], [5.779, 7.077, 23.664], [1.915, 6.944, 19.571], [7.113, 6.886, 19.292], [10.061, 1.647, 18.087], [4.054, 9.252, 14.037], [4.716, 1.765, 18.149], [8.542, 1.825, 21.902], [1.822, 8.822, 23.291], [4.408, 0.074, 22.191], [4.302, 7.524, 16.23], [9.655, 3.575, 22.191], [5.846, 5.351, 19.615], [5.82, 5.32, 21.708], [1.072, 4.791, 14.366], [2.026, 10.488, 19.802], [4.402, 5.32, 18.16], [8.221, 7.071, 23.717], [2.969, 0.073, 23.715], [3.293, 5.324, 21.903], [9.486, 3.792, 16.32], [0.528, 7.075, 23.663], [9.911, 3.451, 20.014], [5.779, 3.573, 23.666], [0.571, 8.821, 21.706], [2.97, 3.573, 23.719], [1.821, 5.323, 23.291], [8.22, 0.072, 23.715], [7.074, 8.822, 23.292], [3.589, 2.185, 14.218], [1.822, 1.821, 23.291], [7.557, 1.691, 18.03], [0.57, 5.324, 21.704], [10.054, 8.744, 17.863], [0.813, 8.738, 19.561], [0.343, 9.533, 15.051], [3.292, 1.824, 21.902], [8.544, 8.822, 21.902], [8.541, 5.324, 21.901], [8.86, 3.346, 18.151], [1.139, 1.67, 14.695], [9.961, 6.735, 16.059], [2.279, 1.667, 18.049], [8.22, 3.574, 23.718], [5.82, 1.815, 21.709], [0.52, 5.429, 19.639], [0.569, 1.814, 21.707], [3.479, 3.423, 18.291], [4.68, 0.121, 20.038], [7.072, 1.821, 23.293], [3.501, 7.268, 18.15], [0.993, 8.035, 16.175], [6.115, 1.834, 19.558], [0.878, 1.782, 19.566], [8.671, 0.041, 18.443], [4.407, 3.574, 22.195], [6.108, 8.832, 19.549], [2.97, 7.073, 23.716], [5.82, 8.821, 21.708], [9.969, 10.482, 20.027], [9.658, 0.074, 22.19], [7.072, 5.323, 23.293], [3.292, 8.823, 21.901], [0.529, 3.575, 23.66], [4.407, 7.075, 22.192], [5.78, 0.074, 23.664], [0.528, 0.073, 23.663], [6.19, 10.219, 15.457], [8.518, 7.142, 17.729], [9.934, 7.196, 20.1], [9.658, 7.074, 22.189], [9.455, 5.383, 18.371], [1.954, 3.227, 12.985], [7.098, 3.814, 19.214], [2.128, 8.886, 17.851], [6.389, 7.123, 13.871], [3.016, 3.578, 16.364], [7.09, 0.344, 13.952], [4.671, 7.184, 20.012], [3.422, 0.134, 18.474], [10.443, 0.426, 13.986], [7.239, 0.062, 19.912], [9.892, 5.051, 15.116], [8.491, 1.795, 10.858], [4.694, 9.09, 18.111], [2.14, 7.55, 14.435], [7.499, 8.965, 17.974], [2.761, 1.799, 15.63], [4.665, 9.316, 15.754], [7.065, 9.429, 12.876], [1.826, 3.791, 19.384], [3.375, 5.601, 15.323], [3.473, 0.133, 16.373], [7.251, 6.501, 16.402]]}, "structure_after_r2SCAN": {"cell_angstrom": [10.5, 10.5, 29.0], "elements": "O O O O Si O O Si O O O Si O O Si O O Si O O O O O O O O O O Si O Si O Si O O Si O Si O O O O Si O Si O O Si O O Si Si Si O O Si O O O O O Si Si O Si Si O Si Si Si O O O O O O O O O O O Hf Hf O Hf Hf O O O O O O O O O O O O O Hf O Hf O Hf O O O Hf O O O O Hf O O O O O Hf O Hf O Hf Hf Hf Hf Hf Hf Hf Hf O O O Hf Hf O O Hf O O O Hf O Hf O Y O O O O Ti O Ti Ti O Ti O O O O Ti Ti O O Y O O", "tags": "10111101010011110011001101001001100010001001010101010111000000010100100111211111222121211122212122222212121112221111221211211111212212222222111211111111111111111111111", "positions_angstrom": [[0.767, 1.909, 9.893], [8.316, 8.392, 5.46], [4.114, 2.013, 9.647], [5.395, 5.219, 14.748], [2.842, 8.695, 13.052], [0.124, 8.065, 11.174], [6.318, 6.711, 5.281], [4.48, 3.524, 10.287], [1.421, 1.264, 5.535], [6.234, 0.704, 10.331], [6.534, 1.057, 5.96], [5.37, 5.598, 5.973], [4.082, 9.796, 10.264], [3.457, 3.81, 11.478], [6.896, 1.983, 11.065], [-0.075, 2.529, 12.261], [9.181, 1.003, 5.601], [1.27, 0.757, 8.832], [6.09, 3.332, 10.63], [8.117, 5.431, 14.019], [0.269, 9.429, 5.736], [5.67, 9.144, 5.768], [6.74, 1.878, 12.685], [3.668, 7.392, 9.33], [2.613, 5.385, 7.576], [8.22, 7.361, 12.03], [7.86, 4.992, 8.137], [8.038, 2.604, 7.318], [6.812, 8.066, 12.376], [3.978, 0.631, 5.736], [2.709, 4.539, 6.192], [9.175, 6.332, 9.849], [4.27, 8.217, 10.599], [3.137, 3.019, 6.489], [5.168, 0.045, 8.033], [8.206, 8.943, 8.36], [1.22, 9.935, 9.764], [0.126, 0.5, 6.119], [1.202, 4.577, 5.6], [2.591, 0.856, 7.905], [4.35, 4.803, 9.299], [9.595, 8.329, 7.782], [6.825, 8.054, 6.043], [5.784, 7.905, 11.113], [2.78, 1.459, 6.404], [1.893, 9.777, 12.327], [8.992, 4.563, 5.798], [9.123, 7.632, 10.735], [10.44, 6.802, 5.807], [8.775, 0.92, 14.468], [10.389, 5.257, 6.28], [0.673, 9.585, 11.26], [3.793, 6.082, 8.417], [10.064, 0.003, 11.982], [9.679, 3.906, 10.096], [6.739, 6.074, 14.669], [3.939, 5.173, 5.304], [8.042, 10.459, 7.795], [7.034, 8.044, 7.672], [0.086, 0.824, 7.731], [4.993, 6.322, 7.374], [9.786, 8.22, 6.166], [7.77, 4.099, 6.788], [8.36, 8.852, 9.947], [9.235, 4.966, 9.007], [4.845, 0.551, 9.539], [6.305, 4.276, 6.129], [5.329, 0.082, 6.41], [9.933, 2.441, 10.721], [7.97, 1.132, 6.683], [10.423, 5.112, 7.915], [3.36, 7.732, 11.864], [4.788, 3.788, 19.608], [1.992, 6.573, 16.699], [5.874, 7.35, 23.177], [2.005, 7.259, 19.247], [7.207, 7.17, 18.939], [10.134, 1.913, 17.61], [4.075, 9.483, 13.736], [4.785, 2.034, 17.663], [8.636, 2.099, 21.415], [1.916, 9.096, 22.803], [4.503, 0.347, 21.704], [4.251, 7.699, 15.854], [9.75, 3.849, 21.704], [5.941, 5.617, 19.13], [5.915, 5.593, 21.221], [1.007, 5.05, 13.916], [2.094, 10.764, 19.374], [4.45, 5.574, 17.722], [8.316, 7.345, 23.229], [3.064, 0.346, 23.228], [3.387, 5.597, 21.416], [9.553, 4.052, 15.865], [0.623, 7.348, 23.175], [9.999, 3.71, 19.535], [5.874, 3.846, 23.179], [0.666, 9.095, 21.218], [3.064, 3.846, 23.231], [1.916, 5.596, 22.803], [8.315, 0.346, 23.228], [7.168, 9.095, 22.805], [3.568, 2.282, 13.85], [1.916, 2.094, 22.804], [7.624, 1.964, 17.542], [0.664, 5.597, 21.217], [10.105, 9.003, 17.425], [0.869, 9.027, 19.116], [0.45, 9.85, 14.732], [3.387, 2.098, 21.415], [8.638, 9.096, 21.414], [8.636, 5.598, 21.413], [8.934, 3.61, 17.682], [1.124, 1.934, 14.511], [9.911, 7.029, 15.609], [2.358, 1.927, 17.626], [8.315, 3.848, 23.231], [5.914, 2.088, 21.221], [0.66, 5.712, 19.128], [0.664, 2.088, 21.219], [3.555, 3.688, 17.837], [4.755, 0.389, 19.561], [7.167, 2.095, 22.805], [3.52, 7.493, 17.774], [0.972, 8.302, 15.816], [6.189, 2.112, 19.056], [0.933, 2.063, 19.096], [8.725, 0.31, 17.944], [4.501, 3.848, 21.708], [6.192, 9.09, 19.077], [3.064, 7.346, 23.229], [5.915, 9.094, 21.221], [10.026, 10.76, 19.543], [9.753, 0.347, 21.702], [7.167, 5.596, 22.806], [3.387, 9.096, 21.414], [0.624, 3.848, 23.173], [4.502, 7.348, 21.704], [5.874, 0.348, 23.177], [0.623, 0.347, 23.175], [6.205, 10.429, 15.268], [8.589, 7.373, 17.352], [9.999, 7.464, 19.6], [9.753, 7.347, 21.702], [9.557, 5.628, 17.926], [1.87, 3.343, 12.759], [7.182, 4.081, 18.747], [2.182, 9.135, 17.454], [6.325, 7.4, 13.766], [3.019, 3.824, 15.935], [7.133, 0.517, 13.796], [4.755, 7.439, 19.549], [3.474, 0.379, 18.05], [10.39, 0.743, 13.696], [7.306, 0.337, 19.416], [9.838, 5.34, 14.678], [8.447, 1.824, 10.616], [4.747, 9.314, 17.666], [2.124, 7.761, 14.172], [7.566, 9.2, 17.518], [2.778, 1.99, 15.307], [4.684, 9.495, 15.453], [7.112, 9.625, 12.692], [1.92, 4.05, 18.951], [3.33, 5.822, 14.943], [3.484, 0.322, 16.022], [7.235, 6.563, 16.182]]}, "run_times": ["melt and quench of 2 cells with the learned potential PET-MAD, 64 runs (167 atoms): 3,027 to 7,310 s each on 4 vCPUs (AMD EPYC, Intel Xeon).", "r²SCAN relaxation, 128 runs (167 atoms): 113 to 884 s each on 16 vCPUs (AMD EPYC, Intel Xeon).", "HSE06 single point, 4 runs (167 atoms): 478 to 940 s each on 16 vCPUs (AMD EPYC, Intel Xeon)."]}